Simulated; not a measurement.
{"formula": "Ba2SrAl2As4", "space_group": "C2/m", "property": "relaxed structure and formation energy", "method": {"name": "r²SCAN+rVV10", "program": "dft", "known_error": "On compounds with a large volume per atom in our tests, it missed measured formation enthalpies by 0.06 eV per atom and volumes by 1.7% on average. Its competing phases and elements may have used any of our builds. Put on one zero, their energies agreed within 0.13 meV per atom in nine of ten, but about one magnetic run in fifty ended in another state."}, "notes": ["A learned potential took the relaxation's first steps, and DFT finished it. No distortion of lower symmetry was looked for, except any that an order of spins or orbitals brings, so the crystal may be unstable against one.", "The hull is built from a list of measured and predicted phases of these elements, in the same method. Most of those were relaxed by a learned potential and then loosely by DFT, which in a few left the potential's cell as it was.", "A label such as As1 counts that element's sites, in the structure's order.", "The formation energy is relative to bcc Ba, fcc Sr (ferromagnetic in r²SCAN+rVV10, unlike the real metal; the moments lower that metal by about 8 meV per Sr atom), fcc Al and grey As.", "Our list of phases has no other structure of this formula, so none was compared."], "caution": "Some of these results are doubtful; see the notes after them.", "values": {"formation_energy_eV_per_atom": -1.157, "energy_above_hull_meV_per_atom": 25, "cohesive_energy_eV_per_atom": 4.06, "band_gap_eV": 0.5, "gap_is_direct": false, "least_direct_gap_eV": 0.59, "density_g_per_cm3": 4.73, "volume_Å3_per_atom": 27.92, "magnetic_order": "none", "dimensions_of_bonding": 3, "is_polar": false, "nearest_neighbours_Å": {"Al–As": 2.4, "Sr–As": 3.08, "Ba–As": 3.29}, "neighbours": {"Ba": "7 As at 3.29 to 3.66 Å", "Sr": "6 As (4 at 3.08 and 2 at 3.24 Å) [SrAs₆ octahedron, angles 84 to 96°]", "Al": "4 As (1 at 2.40, 1 at 2.57 and 2 at 2.58 Å) [AlAs₄ tetrahedron, angles 103 to 116°]", "As1": "3 Al (1 at 2.57 and 2 at 2.58 Å), 1 Sr at 3.24 Å and 3 Ba (2 at 3.48 and 1 at 3.66 Å)", "As2": "1 Al at 2.40 Å, 2 Sr at 3.08 Å and 4 Ba (2 at 3.29 and 2 at 3.42 Å)"}, "shortest_distances_of_other_pairs_Å": {"Al–Al": 3.2, "Sr–Al": 3.56, "Ba–Al": 3.82, "Ba–Ba": 3.85}, "lowest_mixture_of_other_formulas": [{"formula": "Ba3Al2As4", "space_group": "Pnma", "share_of_atoms": 0.667, "formation_energy_eV_per_atom": -1.187, "structure_is_from": "the Materials Project"}, {"formula": "Sr3Al2As4", "space_group": "C2/c", "share_of_atoms": 0.333, "formation_energy_eV_per_atom": -1.171, "structure_is_from": "the Materials Project"}], "energy_above_that_mixture_meV_per_atom": 25}, "structure": {"cell": {"a": 16.29, "b": 4.175, "c": 7.9, "beta": 110.69}, "sites": [["Ba", "4i", 0.124, 0, 0.5448], ["Sr", "2a", 0, 0, 0], ["Al", "4i", 0.3281, 0, 0.0263], ["As", "4i", 0.2123, 0, 0.1781], ["As", "4i", 0.4707, 0, 0.2592]], "relaxed_in": "r²SCAN+rVV10", "before_relaxation": {"source": "a calculated one from the Alexandria database", "space_group": "C2/m", "cell": {"a": 16.473, "b": 4.232, "c": 7.969, "beta": 110.51}, "sites": [["Ba", "4i", 0.1251, 0, 0.5483], ["Sr", "2a", 0, 0, 0], ["Al", "4i", 0.3285, 0, 0.027], ["As", "4i", 0.212, 0, 0.1772], ["As", "4i", 0.4711, 0, 0.2609]]}}, "notes_on_the_results": {"notes": ["With a gap as narrow as this crystal's, r²SCAN+rVV10 can put the wrong valley lowest, as it does in Ge.", "Through its 7 As, Ba shares faces with 3 Ba and 1 Sr, edges with 4 Ba, 1 Sr and 3 Al, and corners with 6 Sr and 7 Al. Through its 6 As, Sr shares faces with 2 Ba, edges with 2 Ba, 2 Sr and 4 Al, and corners with 12 Ba and 2 Al. Through its 4 As, Al shares edges with 3 Ba, 2 Sr and 2 Al, and corners with 7 Ba, 1 Sr and 2 Al (Al–As–Al 108°).", "No moments survive from a start with parallel spins.", "The band gap is indirect, from a point near k = (1, 0.12, 0) to the zone-boundary point k = (1, 0, 0). At their nearest, the two edges' k-points lie 0.18 Å⁻¹ apart. The least direct gap lies at the zone-boundary point k = (1, 0, 0). Here k is in the reciprocal axes of the conventional cell.", "At its size, the gap in r²SCAN+rVV10 is typically 20 to 40% too narrow, by our tests, and can be under half the real one."]}, "run_times": {"relaxation_and_ground_state": ["The learned potential PET-MAD, first guess at the structure, which DFT may not use (9 atoms): 11 s on 4 vCPUs (AMD EPYC).", "r²SCAN+rVV10 single point, 2 runs (9 atoms): 17 s (36 k-points, spin-polarised) and 20 s (160 k-points) on 4 vCPUs (AMD EPYC).", "r²SCAN+rVV10 relaxation (9 atoms, 80 k-points, 6 steps): 13 s on 16 vCPUs (AMD EPYC).", "r²SCAN+rVV10 single point with band energies, 3 runs (9 atoms, 96 k-points): from 7 s (bands at 32 k-points) to 19 s (bands at 178 k-points) on 16 vCPUs (AMD EPYC), summing to 38 s.", "Together these used 17 vCPU-minutes."]}}